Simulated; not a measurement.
{"formula": "TbTmCF2", "space_group": "P3m1", "property": "effective masses", "method": {"name": "r²SCAN without spin–orbit coupling or phonons, as the bare bands' conductivity masses, averaged over each edge's carriers at 300 K", "program": "Our DFT code and BoltzTraP2 26.3.1", "known_error": "We have no test with 4f electrons in the core, and in our tests against HSE06 with spin–orbit coupling, r²SCAN's mean masses were 8% off for the electrons of 12 semiconductors and 13% off for the holes of nine, which were mostly too light."}, "notes": ["A carrier's mass is the harmonic mean over directions.", "The distance to the next band is the least at one k-point, among the states within 0.1 eV of the edge.", "Real 4f levels, which are left out, can lie within the gap, and then take the place of a band edge.", "The remaining notes are on the crystal's structure and ground state.", "Tb and Tm are calculated as trivalent, with their 4f electrons held in the core, so those moments and levels are left out. Their PAW files are pslibrary's, regenerated with an added f projector that was set by agreement with VASP.", "Tb's filled 4f level can really lie above the anions' bands, and narrow the gap greatly. Tm's empty 4f level may really lie below the conduction band, and narrow the gap.", "The gap in r²SCAN is typically 20 to 30% too narrow, by our tests."], "values": {"electron_mass_mₑ": 0.56, "electron_masses_by_direction_mₑ": {"in the ab plane": 0.47, "along c": 0.86}, "electron_density_of_states_mass_mₑ": 1.4, "effective_density_of_conduction_states_at_300_K_per_cm3": 4.1e+19, "conduction_bottom_at": "M", "distance_to_the_next_conduction_band_eV": 3.08, "hole_mass_mₑ": 2.4, "hole_masses_by_direction_mₑ": {"in the ab plane": 1.7, "along c": 15}, "hole_density_of_states_mass_mₑ": 8.2, "effective_density_of_valence_states_at_300_K_per_cm3": 5.9e+20, "valence_top_at": "A", "distance_to_the_next_valence_band_eV": 0.0}, "structure": {"cell": {"a": 3.636, "c": 6.253}, "sites": [["Tb", "1a", 0, 0, 0], ["Tm", "1b", "1/3", "2/3", 0.4288], ["C", "1c", "2/3", "1/3", 0.2158], ["F", "1a", 0, 0, 0.5904], ["F", "1b", "1/3", "2/3", 0.815]], "relaxed_in": "r²SCAN", "starting_structure": "a calculated one from the Open Quantum Materials Database"}, "ground_state": {"method": "r²SCAN", "program": "our DFT code", "energy_above_hull_meV_per_atom": 4, "magnetic_order_without_4f_moments": "none"}, "notes_on_the_results": {"notes": ["Two bands meet at the valence top, to within 5 meV."]}, "run_times": {"this_property": ["Our DFT code, r²SCAN single point with band energies, 6 runs (5 atoms, 196 k-points): from 3 s (bands at 1 k-point) to 6 s (bands at 320 k-points) on 4 vCPUs (AMD EPYC), summing to 30 s.", "BoltzTraP2, band interpolation and Boltzmann transport (5 atoms, 3 bands, 609 irreducible k-points): 10 s on 4 vCPUs (AMD EPYC).", "Together these used 2.7 vCPU-minutes."]}}